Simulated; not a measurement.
{"material": "amorphous Pr₀.₅Si₀.₅O₁.₀₇N₀.₄₆ on GaN", "family": "amorphous insulators on GaN and silicon carbide", "design": {"channel": "GaN", "host": "Si", "guest": "Pr", "share": 0.5, "nitrogen": 0.3}, "what": "one periodic stack of amorphous Pr₀.₅Si₀.₅O₁.₀₇N₀.₄₆ and GaN(0001), with two interfaces", "formula": "Ga120Pr22H18N142O53Si22", "method": "Quenched from the melt with the learned potential PET-MAD, and partly relaxed in r²SCAN (our DFT code) with the channel's inner planes held. The barriers use this stack's line-up, HSE06 edges for the channel, and dielectric-dependent PBE0 edges for the vibrating glass. The channel is two mirrored halves, whose backs are capped with hydrogen and face each other across a gap.", "check_against_measurements": {"summary": "Barriers for holes were compared with 18 photoemission values from three groups, mostly of simple oxides on GaN. A change of insulator within one group's values was 0.63 eV off, against 1.03 eV for predicting no change, but among the metal oxides alone it was hardly better than predicting no change. Barriers for electrons failed the same check (1.6 eV off, no better than no change), and oxynitrides, the interface's own dipole and the other properties are unchecked.", "properties": {"barrier for holes": {"bar": "missed, with an error in a change of 0.63 eV, where 0.5 was allowed and predicting no change gives 1.03", "least_change_taken_as_resolved": "0.65 eV"}}, "failed": {"barrier for electrons": "an error in a change of 1.63 eV, against a bar of 0.50 and 1.60 for predicting no change"}}, "known_limit": "Against 12 measured cases on GaN and SiC, ten of this method's conduction edges were within about 0.8 eV, as often high as low. MgO's was about 3 eV too low, and that of an oxide of Al and Ti 1.5 eV too high. So a change in the barrier for electrons between insulators was no better than predicting none. Where our DFT code holds a lanthanide's 4f shell in the core, it uses pslibrary's PAW files with an added f projector. That projector was set by agreement with VASP, so a repeat in VASP isn't wholly independent.", "caveats": ["The learned potential treated Pr as La. DFT has Pr with its 4f shell in the core, so the edges leave out any 4f levels.", "By our own rule, a cell is partly crystallised if its cations' strongest Bragg peak is over half a perfect crystal's. Glassy ones have 0.15 to 0.4 of it, and some lie between.", "The hybrid's gaps of these glasses can miss those of real films by about 2 eV either way. Silica's is 9.9 eV against a measured 8.9 (Afanas'ev and Stesmans, 2000), and MgO's barriers on GaN are 2.3 eV for holes and 0.1 for electrons, against a measured 1.2 and 2.8 (Supardan and colleagues, 2019)."], "against_photoemission": "This very pair wasn't compared. In the check's SiO₂ on GaN, the barrier for holes is within 0.1 eV of the median of 2 series of measurements (whose values span 1.2 eV). Nitrogen moves the valence edge, and this design may miss by another amount.", "quench_ps": 13.8, "partly_crystallised": false, "strongest_bragg_peak_of_the_cations": 0.17, "barriers_ev": {"electrons": 1.844, "holes": -0.001}, "r2scan_gap_at_one_k_point_ev": 1.585, "largest_force_left_ev_angstrom": 0.336, "structure_from_learned_potential": {"lattice_angstrom": [[9.567, 5.524, 0.0], [-9.567, 5.524, 0.0], [0.0, 0.0, 46.991]], "sites_fractional": [["Ga", 0.9991, 0.5055, 0.5987], ["Ga", 0.165, 0.8345, 0.5973], ["Ga", 0.0023, 0.0033, 0.5949], ["Ga", 0.1706, 0.3368, 0.5977], ["Ga", 0.3255, 0.666, 0.5993], ["Ga", 0.3393, 0.1718, 0.593], ["Ga", 0.5025, 0.5075, 0.5989], ["Ga", 0.6657, 0.8345, 0.5954], ["Ga", 0.5026, 0.9997, 0.5959], ["Ga", 0.6711, 0.3427, 0.5968], ["Ga", 0.8332, 0.6738, 0.5949], ["Ga", 0.8344, 0.1686, 0.5961], ["N", 0.163, 0.6688, 0.5828], ["N", 0.3349, 0.9999, 0.5839], ["N", 0.1692, 0.1712, 0.5823], ["N", 0.3332, 0.5025, 0.5843], ["N", 0.4954, 0.8304, 0.5834], ["N", 0.5051, 0.3417, 0.5834], ["N", 0.6661, 0.6701, 0.5818], ["N", 0.8356, 0.0032, 0.5827], ["N", 0.6681, 0.1725, 0.5837], ["N", 0.8353, 0.5054, 0.5828], ["N", 0.0025, 0.8378, 0.5827], ["N", 0.0024, 0.3377, 0.5855], ["Ga", 0.1664, 0.6666, 0.5419], ["Ga", 0.3332, 0.9987, 0.5415], ["Ga", 0.1666, 0.1677, 0.541], ["Ga", 0.3339, 0.5008, 0.5426], ["Ga", 0.4985, 0.8317, 0.5419], ["Ga", 0.502, 0.3362, 0.5416], ["Ga", 0.6661, 0.6666, 0.5412], ["Ga", 0.8333, 0.9999, 0.5412], ["Ga", 0.6668, 0.1678, 0.5417], ["Ga", 0.8342, 0.5007, 0.5416], ["Ga", 0.0006, 0.8335, 0.5413], ["Ga", 0.001, 0.3348, 0.5424], ["N", 0.0, 0.5, 0.5282], ["N", 0.1667, 0.8333, 0.5282], ["N", 0.0, 0.0, 0.5282], ["N", 0.1667, 0.3333, 0.5282], ["N", 0.3333, 0.6667, 0.5282], ["N", 0.3333, 0.1667, 0.5282], ["N", 0.5, 0.5, 0.5282], ["N", 0.6667, 0.8333, 0.5282], ["N", 0.5, 0.0, 0.5282], ["N", 0.6667, 0.3333, 0.5282], ["N", 0.8333, 0.6667, 0.5282], ["N", 0.8333, 0.1667, 0.5282], ["Ga", 0.0, 0.5, 0.4865], ["Ga", 0.1667, 0.8333, 0.4865], ["Ga", 0.0, 0.0, 0.4865], ["Ga", 0.1667, 0.3333, 0.4865], ["Ga", 0.3333, 0.6667, 0.4865], ["Ga", 0.3333, 0.1667, 0.4865], ["Ga", 0.5, 0.5, 0.4865], ["Ga", 0.6667, 0.8333, 0.4865], ["Ga", 0.5, 0.0, 0.4865], ["Ga", 0.6667, 0.3333, 0.4865], ["Ga", 0.8333, 0.6667, 0.4865], ["Ga", 0.8333, 0.1667, 0.4865], ["N", 0.1667, 0.6667, 0.4729], ["N", 0.3333, 1.0, 0.4729], ["N", 0.1667, 0.1667, 0.4729], ["N", 0.3333, 0.5, 0.4729], ["N", 0.5, 0.8333, 0.4729], ["N", 0.5, 0.3333, 0.4729], ["N", 0.6667, 0.6667, 0.4729], ["N", 0.8333, 1.0, 0.4729], ["N", 0.6667, 0.1667, 0.4729], ["N", 0.8333, 0.5, 0.4729], ["N", 0.0, 0.8333, 0.4729], ["N", 1.0, 0.3333, 0.4729], ["Ga", 0.1667, 0.6667, 0.4313], ["Ga", 0.3333, 1.0, 0.4313], ["Ga", 0.1667, 0.1667, 0.4313], ["Ga", 0.3333, 0.5, 0.4313], ["Ga", 0.5, 0.8333, 0.4313], ["Ga", 0.5, 0.3333, 0.4313], ["Ga", 0.6667, 0.6667, 0.4313], ["Ga", 0.8333, 1.0, 0.4313], ["Ga", 0.6667, 0.1667, 0.4313], ["Ga", 0.8333, 0.5, 0.4313], ["Ga", 0.0, 0.8333, 0.4313], ["Ga", 1.0, 0.3333, 0.4313], ["N", 0.0, 0.5, 0.4177], ["N", 0.1667, 0.8333, 0.4177], ["N", 0.0, 0.0, 0.4177], ["N", 0.1667, 0.3333, 0.4177], ["N", 0.3333, 0.6667, 0.4177], ["N", 0.3333, 0.1667, 0.4177], ["N", 0.5, 0.5, 0.4177], ["N", 0.6667, 0.8333, 0.4177], ["N", 0.5, 0.0, 0.4177], ["N", 0.6667, 0.3333, 0.4177], ["N", 0.8333, 0.6667, 0.4177], ["N", 0.8333, 0.1667, 0.4177], ["Ga", 0.0, 0.5, 0.376], ["Ga", 0.1667, 0.8333, 0.376], ["Ga", 0.0, 0.0, 0.376], ["Ga", 0.1667, 0.3333, 0.376], ["Ga", 0.3333, 0.6667, 0.376], ["Ga", 0.3333, 0.1667, 0.376], ["Ga", 0.5, 0.5, 0.376], ["Ga", 0.6667, 0.8333, 0.376], ["Ga", 0.5, 0.0, 0.376], ["Ga", 0.6667, 0.3333, 0.376], ["Ga", 0.8333, 0.6667, 0.376], ["Ga", 0.8333, 0.1667, 0.376], ["N", 0.1667, 0.6667, 0.3624], ["N", 0.3333, 1.0, 0.3624], ["N", 0.1667, 0.1667, 0.3624], ["N", 0.3333, 0.5, 0.3624], ["N", 0.5, 0.8333, 0.3624], ["N", 0.5, 0.3333, 0.3624], ["N", 0.6667, 0.6667, 0.3624], ["N", 0.8333, 1.0, 0.3624], ["N", 0.6667, 0.1667, 0.3624], ["N", 0.8333, 0.5, 0.3624], ["N", 0.0, 0.8333, 0.3624], ["N", 1.0, 0.3333, 0.3624], ["H", 0.3333, 1.0, 0.3407], ["H", 0.1667, 0.1667, 0.3407], ["H", 0.3333, 0.5, 0.3407], ["H", 0.5, 0.8333, 0.3407], ["H", 0.6667, 0.6667, 0.3407], ["H", 0.6667, 0.1667, 0.3407], ["H", 0.8333, 0.5, 0.3407], ["H", 0.0, 0.8333, 0.3407], ["H", 1.0, 0.3333, 0.3407], ["Ga", 0.0047, 0.4992, 0.9983], ["Ga", 0.1699, 0.831, 0.0019], ["Ga", 0.0001, 0.9938, 0.0032], ["Ga", 0.1661, 0.324, 0.9978], ["Ga", 0.3377, 0.665, 0.998], ["Ga", 0.3386, 0.1644, 0.0039], ["Ga", 0.5108, 0.4993, 0.0001], ["Ga", 0.6652, 0.8287, 0.9976], ["Ga", 0.5027, 0.0039, 0.9983], ["Ga", 0.6732, 0.3352, 0.9999], ["Ga", 0.8391, 0.6676, 0.0032], ["Ga", 0.8352, 0.1688, 0.0018], ["N", 0.1711, 0.6635, 0.013], ["N", 0.3361, 0.9965, 0.0144], ["N", 0.1673, 0.1628, 0.0142], ["N", 0.3359, 0.4932, 0.0106], ["N", 0.5014, 0.8342, 0.0122], ["N", 0.5054, 0.3325, 0.0141], ["N", 0.6693, 0.6686, 0.0143], ["N", 0.8333, 0.9975, 0.0121], ["N", 0.6678, 0.167, 0.0143], ["N", 0.8396, 0.4995, 0.0148], ["N", 0.0052, 0.8334, 0.0159], ["N", 0.0069, 0.332, 0.0133], ["Ga", 0.1669, 0.6652, 0.0549], ["Ga", 0.3341, 0.9987, 0.0559], ["Ga", 0.1666, 0.1671, 0.0559], ["Ga", 0.3334, 0.4991, 0.0541], ["Ga", 0.5, 0.8336, 0.0542], ["Ga", 0.5019, 0.3343, 0.0558], ["Ga", 0.6667, 0.6675, 0.0555], ["Ga", 0.8321, 0.9991, 0.0551], ["Ga", 0.6659, 0.1667, 0.0555], ["Ga", 0.8343, 0.4992, 0.0556], ["Ga", 0.0007, 0.833, 0.0567], ["Ga", 0.0014, 0.3339, 0.055], ["N", 0.0, 0.5, 0.0689], ["N", 0.1667, 0.8333, 0.0689], ["N", 0.0, 0.0, 0.0689], ["N", 0.1667, 0.3333, 0.0689], ["N", 0.3333, 0.6667, 0.0689], ["N", 0.3333, 0.1667, 0.0689], ["N", 0.5, 0.5, 0.0689], ["N", 0.6667, 0.8333, 0.0689], ["N", 0.5, 0.0, 0.0689], ["N", 0.6667, 0.3333, 0.0689], ["N", 0.8333, 0.6667, 0.0689], ["N", 0.8333, 0.1667, 0.0689], ["Ga", 0.0, 0.5, 0.1105], ["Ga", 0.1667, 0.8333, 0.1105], ["Ga", 0.0, 0.0, 0.1105], ["Ga", 0.1667, 0.3333, 0.1105], ["Ga", 0.3333, 0.6667, 0.1105], ["Ga", 0.3333, 0.1667, 0.1105], ["Ga", 0.5, 0.5, 0.1105], ["Ga", 0.6667, 0.8333, 0.1105], ["Ga", 0.5, 0.0, 0.1105], ["Ga", 0.6667, 0.3333, 0.1105], ["Ga", 0.8333, 0.6667, 0.1105], ["Ga", 0.8333, 0.1667, 0.1105], ["N", 0.1667, 0.6667, 0.1242], ["N", 0.3333, 1.0, 0.1242], ["N", 0.1667, 0.1667, 0.1242], ["N", 0.3333, 0.5, 0.1242], ["N", 0.5, 0.8333, 0.1242], ["N", 0.5, 0.3333, 0.1242], ["N", 0.6667, 0.6667, 0.1242], ["N", 0.8333, 1.0, 0.1242], ["N", 0.6667, 0.1667, 0.1242], ["N", 0.8333, 0.5, 0.1242], ["N", 0.0, 0.8333, 0.1242], ["N", 1.0, 0.3333, 0.1242], ["Ga", 0.1667, 0.6667, 0.1658], ["Ga", 0.3333, 1.0, 0.1658], ["Ga", 0.1667, 0.1667, 0.1658], ["Ga", 0.3333, 0.5, 0.1658], ["Ga", 0.5, 0.8333, 0.1658], ["Ga", 0.5, 0.3333, 0.1658], ["Ga", 0.6667, 0.6667, 0.1658], ["Ga", 0.8333, 1.0, 0.1658], ["Ga", 0.6667, 0.1667, 0.1658], ["Ga", 0.8333, 0.5, 0.1658], ["Ga", 0.0, 0.8333, 0.1658], ["Ga", 1.0, 0.3333, 0.1658], ["N", 0.0, 0.5, 0.1794], ["N", 0.1667, 0.8333, 0.1794], ["N", 0.0, 0.0, 0.1794], ["N", 0.1667, 0.3333, 0.1794], ["N", 0.3333, 0.6667, 0.1794], ["N", 0.3333, 0.1667, 0.1794], ["N", 0.5, 0.5, 0.1794], ["N", 0.6667, 0.8333, 0.1794], ["N", 0.5, 0.0, 0.1794], ["N", 0.6667, 0.3333, 0.1794], ["N", 0.8333, 0.6667, 0.1794], ["N", 0.8333, 0.1667, 0.1794], ["Ga", 0.0, 0.5, 0.2211], ["Ga", 0.1667, 0.8333, 0.2211], ["Ga", 0.0, 0.0, 0.2211], ["Ga", 0.1667, 0.3333, 0.2211], ["Ga", 0.3333, 0.6667, 0.2211], ["Ga", 0.3333, 0.1667, 0.2211], ["Ga", 0.5, 0.5, 0.2211], ["Ga", 0.6667, 0.8333, 0.2211], ["Ga", 0.5, 0.0, 0.2211], ["Ga", 0.6667, 0.3333, 0.2211], ["Ga", 0.8333, 0.6667, 0.2211], ["Ga", 0.8333, 0.1667, 0.2211], ["N", 0.1667, 0.6667, 0.2347], ["N", 0.3333, 1.0, 0.2347], ["N", 0.1667, 0.1667, 0.2347], ["N", 0.3333, 0.5, 0.2347], ["N", 0.5, 0.8333, 0.2347], ["N", 0.5, 0.3333, 0.2347], ["N", 0.6667, 0.6667, 0.2347], ["N", 0.8333, 1.0, 0.2347], ["N", 0.6667, 0.1667, 0.2347], ["N", 0.8333, 0.5, 0.2347], ["N", 0.0, 0.8333, 0.2347], ["N", 1.0, 0.3333, 0.2347], ["H", 0.3333, 1.0, 0.2564], ["H", 0.1667, 0.1667, 0.2564], ["H", 0.3333, 0.5, 0.2564], ["H", 0.5, 0.8333, 0.2564], ["H", 0.6667, 0.6667, 0.2564], ["H", 0.6667, 0.1667, 0.2564], ["H", 0.8333, 0.5, 0.2564], ["H", 0.0, 0.8333, 0.2564], ["H", 1.0, 0.3333, 0.2564], ["O", 0.237, 0.3493, 0.7029], ["Pr", 0.9787, 0.8458, 0.6733], ["N", 0.6776, 0.8446, 0.6364], ["Pr", 0.1648, 0.3007, 0.8991], ["N", 0.4177, 0.5834, 0.7299], ["O", 0.9193, 0.0107, 0.6919], ["O", 0.8375, 0.6755, 0.8657], ["N", 0.3384, 0.4219, 0.8183], ["O", 0.6802, 0.0298, 0.6805], ["O", 0.7199, 0.3359, 0.8679], ["N", 0.3063, 0.1411, 0.7772], ["N", 0.9977, 0.4739, 0.9582], ["O", 0.5517, 0.5892, 0.7788], ["O", 0.0333, 0.6373, 0.8174], ["Pr", 0.2908, 0.19, 0.8272], ["O", 0.0315, 0.9751, 0.9605], ["O", 0.8099, 0.9086, 0.8064], ["Si", 0.3135, 0.8215, 0.7025], ["N", 0.5208, 0.5468, 0.6381], ["Pr", 0.9085, 0.3362, 0.7661], ["O", 0.6494, 0.8269, 0.9583], ["O", 0.5585, 0.8212, 0.7615], ["O", 0.9561, 0.3146, 0.8689], ["O", 0.2444, 0.5325, 0.8989], ["O", 0.4107, 0.3947, 0.9056], ["Si", 0.514, 0.5111, 0.8108], ["Pr", 0.6511, 0.8516, 0.7144], ["O", 0.6125, 0.9953, 0.854], ["N", 0.5931, 0.4159, 0.8183], ["Si", 0.1886, 0.1802, 0.7648], ["O", 0.6939, 0.3769, 0.6373], ["O", 0.7135, 0.2904, 0.6952], ["Pr", 0.2017, 0.8406, 0.7948], ["Si", 0.6714, 0.6901, 0.6477], ["O", 0.1436, 0.8195, 0.9626], ["N", 0.3231, 0.6244, 0.7863], ["Si", 0.8883, 0.6429, 0.8962], ["O", 0.3229, 0.1569, 0.9644], ["N", 0.3275, 0.8046, 0.8579], ["Pr", 0.5063, 0.1719, 0.6697], ["O", 0.9256, 0.194, 0.7276], ["O", 0.8403, 0.569, 0.6823], ["O", 0.3382, 0.6539, 0.9587], ["O", 0.4166, 0.1865, 0.8668], ["Si", 0.1023, 0.6207, 0.7213], ["O", 0.1466, 0.814, 0.6377], ["Si", 0.4791, 0.8978, 0.8762], ["Pr", 0.4698, 0.1165, 0.7508], ["Pr", 0.8391, 0.6673, 0.8181], ["O", 0.427, 0.7823, 0.6924], ["N", 0.9775, 0.5274, 0.6396], ["Pr", 0.3655, 0.5563, 0.6693], ["O", 0.8202, 0.1914, 0.9628], ["O", 0.5371, 0.0031, 0.6352], ["O", 0.789, 0.1993, 0.8039], ["O", 0.4624, 0.003, 0.9001], ["O", 0.2053, 0.1111, 0.9174], ["O", 0.5098, 0.04, 0.9597], ["Pr", 0.7004, 0.4654, 0.722], ["O", 0.9547, 0.5606, 0.7367], ["Si", 0.6714, 0.9892, 0.647], ["N", 0.852, 0.6815, 0.9634], ["Si", 0.1754, 0.1253, 0.9505], ["Si", 0.0013, 0.8097, 0.9485], ["N", 0.7277, 0.5455, 0.9133], ["Si", 0.2712, 0.2168, 0.7071], ["Si", 0.9632, 0.0656, 0.7246], ["N", 0.0151, 0.7891, 0.9134], ["N", 0.1375, 0.1161, 0.7309], ["O", 0.3356, 0.1762, 0.6326], ["O", 0.5346, 0.8145, 0.8972], ["N", 0.1479, 0.7012, 0.6873], ["Si", 0.8255, 0.529, 0.6488], ["Pr", 0.8884, 0.2577, 0.6811], ["N", 0.7033, 0.3677, 0.9589], ["Si", 0.8627, 0.3734, 0.8846], ["Pr", 0.218, 0.9465, 0.8775], ["Pr", 0.5828, 0.4684, 0.8701], ["O", 0.2038, 0.1256, 0.6775], ["N", 0.2675, 0.6414, 0.6377], ["Pr", 0.6047, 0.1995, 0.8272], ["O", 0.1796, 0.3023, 0.6382], ["N", 0.2131, 0.3519, 0.7628], ["Pr", 0.1605, 0.6467, 0.9294], ["O", 0.8126, 0.1358, 0.6355], ["O", 0.1604, 0.9412, 0.8326], ["Si", 0.9147, 0.9353, 0.7793], ["O", 0.9778, 0.8305, 0.7827], ["O", 0.4576, 0.994, 0.7969], ["N", 0.4396, 0.2682, 0.7116], ["N", 0.8571, 0.9325, 0.7462], ["Si", 0.24, 0.4501, 0.7948], ["O", 0.5874, 0.6456, 0.8334], ["O", 0.0457, 0.1028, 0.7866], ["Si", 0.256, 0.4471, 0.7315], ["Pr", 0.5518, 0.8416, 0.813], ["Si", 0.8419, 0.34, 0.9494], ["Pr", 0.1475, 0.5676, 0.8497], ["Si", 0.7193, 0.5306, 0.9489], ["O", 0.1315, 0.4872, 0.7232], ["Pr", 0.9281, 0.1476, 0.832], ["O", 0.1129, 0.1731, 0.8581], ["O", 0.3746, 0.9866, 0.703], ["O", 0.6915, 0.7095, 0.6825], ["Si", 0.4549, 0.652, 0.7629], ["Si", 0.1398, 0.668, 0.6499], ["O", 0.8115, 0.2861, 0.9155], ["Pr", 0.4767, 0.2087, 0.9233], ["O", 0.6906, 0.3097, 0.7562], ["O", 0.0817, 0.3877, 0.808], ["N", 0.9716, 0.5474, 0.8891], ["O", 0.5658, 0.5074, 0.9612], ["Pr", 0.4781, 0.6196, 0.9274], ["N", 0.8171, 0.6756, 0.6357], ["O", 0.1479, 0.2544, 0.9579], ["Pr", 0.652, 0.0007, 0.9326], ["O", 0.0491, 0.0203, 0.6342], ["O", 0.239, 0.7627, 0.7353], ["Si", 0.1904, 0.1627, 0.6444]]}, "structure_after_r2scan": {"lattice_angstrom": [[9.567, 5.524, 0.0], [-9.567, 5.524, 0.0], [0.0, 0.0, 46.991]], "sites_fractional": [["Ga", 0.995, 0.502, 0.5988], ["Ga", 0.1634, 0.8311, 0.597], ["Ga", 0.9996, 0.0, 0.5954], ["Ga", 0.1677, 0.3338, 0.5983], ["Ga", 0.322, 0.66, 0.6001], ["Ga", 0.3362, 0.1688, 0.5939], ["Ga", 0.498, 0.5042, 0.5983], ["Ga", 0.6637, 0.8311, 0.5956], ["Ga", 0.5015, 0.9963, 0.597], ["Ga", 0.6674, 0.3395, 0.5971], ["Ga", 0.8291, 0.671, 0.5958], ["Ga", 0.8317, 0.1652, 0.5958], ["N", 0.1605, 0.6651, 0.583], ["N", 0.334, 0.9979, 0.5843], ["N", 0.1666, 0.1681, 0.5827], ["N", 0.3287, 0.4985, 0.5839], ["N", 0.4929, 0.8272, 0.5838], ["N", 0.5014, 0.3374, 0.5834], ["N", 0.6642, 0.6677, 0.5816], ["N", 0.8338, 0.0007, 0.5825], ["N", 0.6654, 0.1697, 0.5839], ["N", 0.832, 0.5032, 0.583], ["N", 0.9998, 0.8347, 0.583], ["N", 0.9997, 0.3352, 0.5856], ["Ga", 0.1662, 0.6661, 0.5422], ["Ga", 0.3334, 0.9987, 0.5419], ["Ga", 0.1664, 0.1676, 0.5414], ["Ga", 0.333, 0.5004, 0.5426], ["Ga", 0.498, 0.8313, 0.5423], ["Ga", 0.5014, 0.3355, 0.5418], ["Ga", 0.6661, 0.6665, 0.5412], ["Ga", 0.8333, 0.9996, 0.5413], ["Ga", 0.6662, 0.1674, 0.542], ["Ga", 0.8337, 0.5006, 0.5419], ["Ga", 1.0, 0.833, 0.5416], ["Ga", 0.0009, 0.3346, 0.5426], ["N", 0.0, 0.5, 0.5282], ["N", 0.1667, 0.8333, 0.5282], ["N", 0.0, 0.0, 0.5282], ["N", 0.1667, 0.3333, 0.5282], ["N", 0.3333, 0.6667, 0.5282], ["N", 0.3333, 0.1667, 0.5282], ["N", 0.5, 0.5, 0.5282], ["N", 0.6667, 0.8333, 0.5282], ["N", 0.5, 0.0, 0.5282], ["N", 0.6667, 0.3333, 0.5282], ["N", 0.8333, 0.6667, 0.5282], ["N", 0.8333, 0.1667, 0.5282], ["Ga", 0.0, 0.5, 0.4865], ["Ga", 0.1667, 0.8333, 0.4865], ["Ga", 0.0, 0.0, 0.4865], ["Ga", 0.1667, 0.3333, 0.4865], ["Ga", 0.3333, 0.6667, 0.4865], ["Ga", 0.3333, 0.1667, 0.4865], ["Ga", 0.5, 0.5, 0.4865], ["Ga", 0.6667, 0.8333, 0.4865], ["Ga", 0.5, 0.0, 0.4865], ["Ga", 0.6667, 0.3333, 0.4865], ["Ga", 0.8333, 0.6667, 0.4865], ["Ga", 0.8333, 0.1667, 0.4865], ["N", 0.1667, 0.6667, 0.4729], ["N", 0.3333, 1.0, 0.4729], ["N", 0.1667, 0.1667, 0.4729], ["N", 0.3333, 0.5, 0.4729], ["N", 0.5, 0.8333, 0.4729], ["N", 0.5, 0.3333, 0.4729], ["N", 0.6667, 0.6667, 0.4729], ["N", 0.8333, 1.0, 0.4729], ["N", 0.6667, 0.1667, 0.4729], ["N", 0.8333, 0.5, 0.4729], ["N", 0.0, 0.8333, 0.4729], ["N", 1.0, 0.3333, 0.4729], ["Ga", 0.1667, 0.6667, 0.4313], ["Ga", 0.3333, 1.0, 0.4313], ["Ga", 0.1667, 0.1667, 0.4313], ["Ga", 0.3333, 0.5, 0.4313], ["Ga", 0.5, 0.8333, 0.4313], ["Ga", 0.5, 0.3333, 0.4313], ["Ga", 0.6667, 0.6667, 0.4313], ["Ga", 0.8333, 1.0, 0.4313], ["Ga", 0.6667, 0.1667, 0.4313], ["Ga", 0.8333, 0.5, 0.4313], ["Ga", 0.0, 0.8333, 0.4313], ["Ga", 1.0, 0.3333, 0.4313], ["N", 0.0, 0.5, 0.4177], ["N", 0.1667, 0.8333, 0.4177], ["N", 0.0, 0.0, 0.4177], ["N", 0.1667, 0.3333, 0.4177], ["N", 0.3333, 0.6667, 0.4177], ["N", 0.3333, 0.1667, 0.4177], ["N", 0.5, 0.5, 0.4177], ["N", 0.6667, 0.8333, 0.4177], ["N", 0.5, 0.0, 0.4177], ["N", 0.6667, 0.3333, 0.4177], ["N", 0.8333, 0.6667, 0.4177], ["N", 0.8333, 0.1667, 0.4177], ["Ga", 0.0, 0.5, 0.376], ["Ga", 0.1667, 0.8333, 0.376], ["Ga", 0.0, 0.0, 0.376], ["Ga", 0.1667, 0.3333, 0.376], ["Ga", 0.3333, 0.6667, 0.376], ["Ga", 0.3333, 0.1667, 0.376], ["Ga", 0.5, 0.5, 0.376], ["Ga", 0.6667, 0.8333, 0.376], ["Ga", 0.5, 0.0, 0.376], ["Ga", 0.6667, 0.3333, 0.376], ["Ga", 0.8333, 0.6667, 0.376], ["Ga", 0.8333, 0.1667, 0.376], ["N", 0.1667, 0.6667, 0.3624], ["N", 0.3333, 1.0, 0.3624], ["N", 0.1667, 0.1667, 0.3624], ["N", 0.3333, 0.5, 0.3624], ["N", 0.5, 0.8333, 0.3624], ["N", 0.5, 0.3333, 0.3624], ["N", 0.6667, 0.6667, 0.3624], ["N", 0.8333, 1.0, 0.3624], ["N", 0.6667, 0.1667, 0.3624], ["N", 0.8333, 0.5, 0.3624], ["N", 0.0, 0.8333, 0.3624], ["N", 1.0, 0.3333, 0.3624], ["H", 0.3333, 1.0, 0.3407], ["H", 0.1667, 0.1667, 0.3407], ["H", 0.3333, 0.5, 0.3407], ["H", 0.5, 0.8333, 0.3407], ["H", 0.6667, 0.6667, 0.3407], ["H", 0.6667, 0.1667, 0.3407], ["H", 0.8333, 0.5, 0.3407], ["H", 0.0, 0.8333, 0.3407], ["H", 1.0, 0.3333, 0.3407], ["Ga", 0.0036, 0.5019, 0.9972], ["Ga", 0.1685, 0.8319, 0.0019], ["Ga", 0.9989, 0.9952, 0.0032], ["Ga", 0.1649, 0.3263, 0.9978], ["Ga", 0.3356, 0.6663, 0.9976], ["Ga", 0.3374, 0.1656, 0.0041], ["Ga", 0.509, 0.5014, 0.9997], ["Ga", 0.6633, 0.8312, 0.9968], ["Ga", 0.5011, 0.0048, 0.9991], ["Ga", 0.6714, 0.3364, 1.0], ["Ga", 0.837, 0.6691, 0.0031], ["Ga", 0.8344, 0.1713, 0.0011], ["N", 0.1693, 0.6645, 0.013], ["N", 0.3338, 0.9976, 0.0148], ["N", 0.166, 0.1642, 0.0143], ["N", 0.3351, 0.4949, 0.0109], ["N", 0.4998, 0.8347, 0.0125], ["N", 0.5041, 0.3344, 0.0142], ["N", 0.6675, 0.6707, 0.0142], ["N", 0.8324, 0.9998, 0.0119], ["N", 0.6678, 0.1692, 0.0145], ["N", 0.8385, 0.5012, 0.0147], ["N", 0.0038, 0.8347, 0.016], ["N", 0.0059, 0.3345, 0.013], ["Ga", 0.1667, 0.6651, 0.0546], ["Ga", 0.3339, 0.9988, 0.0559], ["Ga", 0.1663, 0.1673, 0.0558], ["Ga", 0.3334, 0.4993, 0.0539], ["Ga", 0.4998, 0.8335, 0.0541], ["Ga", 0.502, 0.3347, 0.0556], ["Ga", 0.6664, 0.6679, 0.0553], ["Ga", 0.8317, 0.9993, 0.0547], ["Ga", 0.6661, 0.167, 0.0554], ["Ga", 0.8345, 0.4996, 0.0553], ["Ga", 0.0006, 0.8331, 0.0566], ["Ga", 0.0014, 0.3344, 0.0546], ["N", 0.0, 0.5, 0.0689], ["N", 0.1667, 0.8333, 0.0689], ["N", 0.0, 0.0, 0.0689], ["N", 0.1667, 0.3333, 0.0689], ["N", 0.3333, 0.6667, 0.0689], ["N", 0.3333, 0.1667, 0.0689], ["N", 0.5, 0.5, 0.0689], ["N", 0.6667, 0.8333, 0.0689], ["N", 0.5, 0.0, 0.0689], ["N", 0.6667, 0.3333, 0.0689], ["N", 0.8333, 0.6667, 0.0689], ["N", 0.8333, 0.1667, 0.0689], ["Ga", 0.0, 0.5, 0.1105], ["Ga", 0.1667, 0.8333, 0.1105], ["Ga", 0.0, 0.0, 0.1105], ["Ga", 0.1667, 0.3333, 0.1105], ["Ga", 0.3333, 0.6667, 0.1105], ["Ga", 0.3333, 0.1667, 0.1105], ["Ga", 0.5, 0.5, 0.1105], ["Ga", 0.6667, 0.8333, 0.1105], ["Ga", 0.5, 0.0, 0.1105], ["Ga", 0.6667, 0.3333, 0.1105], ["Ga", 0.8333, 0.6667, 0.1105], ["Ga", 0.8333, 0.1667, 0.1105], ["N", 0.1667, 0.6667, 0.1242], ["N", 0.3333, 1.0, 0.1242], ["N", 0.1667, 0.1667, 0.1242], ["N", 0.3333, 0.5, 0.1242], ["N", 0.5, 0.8333, 0.1242], ["N", 0.5, 0.3333, 0.1242], ["N", 0.6667, 0.6667, 0.1242], ["N", 0.8333, 1.0, 0.1242], ["N", 0.6667, 0.1667, 0.1242], ["N", 0.8333, 0.5, 0.1242], ["N", 0.0, 0.8333, 0.1242], ["N", 1.0, 0.3333, 0.1242], ["Ga", 0.1667, 0.6667, 0.1658], ["Ga", 0.3333, 1.0, 0.1658], ["Ga", 0.1667, 0.1667, 0.1658], ["Ga", 0.3333, 0.5, 0.1658], ["Ga", 0.5, 0.8333, 0.1658], ["Ga", 0.5, 0.3333, 0.1658], ["Ga", 0.6667, 0.6667, 0.1658], ["Ga", 0.8333, 1.0, 0.1658], ["Ga", 0.6667, 0.1667, 0.1658], ["Ga", 0.8333, 0.5, 0.1658], ["Ga", 0.0, 0.8333, 0.1658], ["Ga", 1.0, 0.3333, 0.1658], ["N", 0.0, 0.5, 0.1794], ["N", 0.1667, 0.8333, 0.1794], ["N", 0.0, 0.0, 0.1794], ["N", 0.1667, 0.3333, 0.1794], ["N", 0.3333, 0.6667, 0.1794], ["N", 0.3333, 0.1667, 0.1794], ["N", 0.5, 0.5, 0.1794], ["N", 0.6667, 0.8333, 0.1794], ["N", 0.5, 0.0, 0.1794], ["N", 0.6667, 0.3333, 0.1794], ["N", 0.8333, 0.6667, 0.1794], ["N", 0.8333, 0.1667, 0.1794], ["Ga", 0.0, 0.5, 0.2211], ["Ga", 0.1667, 0.8333, 0.2211], ["Ga", 0.0, 0.0, 0.2211], ["Ga", 0.1667, 0.3333, 0.2211], ["Ga", 0.3333, 0.6667, 0.2211], ["Ga", 0.3333, 0.1667, 0.2211], ["Ga", 0.5, 0.5, 0.2211], ["Ga", 0.6667, 0.8333, 0.2211], ["Ga", 0.5, 0.0, 0.2211], ["Ga", 0.6667, 0.3333, 0.2211], ["Ga", 0.8333, 0.6667, 0.2211], ["Ga", 0.8333, 0.1667, 0.2211], ["N", 0.1667, 0.6667, 0.2347], ["N", 0.3333, 1.0, 0.2347], ["N", 0.1667, 0.1667, 0.2347], ["N", 0.3333, 0.5, 0.2347], ["N", 0.5, 0.8333, 0.2347], ["N", 0.5, 0.3333, 0.2347], ["N", 0.6667, 0.6667, 0.2347], ["N", 0.8333, 1.0, 0.2347], ["N", 0.6667, 0.1667, 0.2347], ["N", 0.8333, 0.5, 0.2347], ["N", 0.0, 0.8333, 0.2347], ["N", 1.0, 0.3333, 0.2347], ["H", 0.3333, 1.0, 0.2564], ["H", 0.1667, 0.1667, 0.2564], ["H", 0.3333, 0.5, 0.2564], ["H", 0.5, 0.8333, 0.2564], ["H", 0.6667, 0.6667, 0.2564], ["H", 0.6667, 0.1667, 0.2564], ["H", 0.8333, 0.5, 0.2564], ["H", 0.0, 0.8333, 0.2564], ["H", 1.0, 0.3333, 0.2564], ["O", 0.2578, 0.3536, 0.7044], ["Pr", 0.9877, 0.8299, 0.6724], ["N", 0.6791, 0.8409, 0.6361], ["Pr", 0.1699, 0.3118, 0.9005], ["N", 0.4176, 0.5913, 0.7339], ["O", 0.8989, 0.9348, 0.7012], ["O", 0.8344, 0.679, 0.8665], ["N", 0.3139, 0.4406, 0.8193], ["O", 0.6934, 0.0197, 0.6814], ["O", 0.7325, 0.3431, 0.8643], ["N", 0.3196, 0.1603, 0.7773], ["N", 0.9931, 0.4812, 0.9571], ["O", 0.5343, 0.6511, 0.7872], ["O", 0.023, 0.6504, 0.8211], ["Pr", 0.2991, 0.2145, 0.8264], ["O", 0.031, 0.9775, 0.961], ["O", 0.8274, 0.9197, 0.8124], ["Si", 0.3017, 0.8117, 0.7024], ["N", 0.5116, 0.5408, 0.6367], ["Pr", 0.8824, 0.2571, 0.7642], ["O", 0.6457, 0.836, 0.958], ["O", 0.5204, 0.8443, 0.7595], ["O", 0.9628, 0.3159, 0.8723], ["O", 0.2515, 0.5444, 0.8997], ["O", 0.4127, 0.4028, 0.9064], ["Si", 0.4943, 0.5406, 0.8154], ["Pr", 0.6419, 0.8419, 0.7163], ["O", 0.5724, 0.9949, 0.854], ["N", 0.5776, 0.4432, 0.8174], ["Si", 0.1941, 0.1885, 0.7656], ["O", 0.6859, 0.3702, 0.6374], ["O", 0.7063, 0.2785, 0.6924], ["Pr", 0.1905, 0.8417, 0.7968], ["Si", 0.6596, 0.6816, 0.648], ["O", 0.1396, 0.8195, 0.9629], ["N", 0.2748, 0.6238, 0.7841], ["Si", 0.8861, 0.6445, 0.8964], ["O", 0.3203, 0.161, 0.9649], ["N", 0.2887, 0.8088, 0.8673], ["Pr", 0.4944, 0.1595, 0.6698], ["O", 0.9429, 0.1915, 0.7169], ["O", 0.8286, 0.5635, 0.6829], ["O", 0.3296, 0.6521, 0.9588], ["O", 0.4286, 0.208, 0.8651], ["Si", 0.0931, 0.6055, 0.7204], ["O", 0.147, 0.8058, 0.6369], ["Si", 0.4548, 0.907, 0.879], ["Pr", 0.4522, 0.091, 0.7513], ["Pr", 0.8284, 0.6776, 0.8188], ["O", 0.42, 0.7776, 0.6929], ["N", 0.9685, 0.5197, 0.6401], ["Pr", 0.3719, 0.5559, 0.6717], ["O", 0.818, 0.198, 0.9625], ["O", 0.5388, 0.999, 0.6364], ["O", 0.7575, 0.1423, 0.8058], ["O", 0.4569, 0.0236, 0.9025], ["O", 0.2028, 0.1183, 0.9179], ["O", 0.5031, 0.0417, 0.9613], ["Pr", 0.6928, 0.4319, 0.7226], ["O", 0.9431, 0.5272, 0.7349], ["Si", 0.6741, 0.9837, 0.6478], ["N", 0.8473, 0.6861, 0.9635], ["Si", 0.1728, 0.1284, 0.9509], ["Si", 0.9985, 0.8108, 0.9487], ["N", 0.7258, 0.545, 0.9134], ["Si", 0.2714, 0.2103, 0.7083], ["Si", 0.9622, 0.0569, 0.7256], ["N", 0.0118, 0.7925, 0.9136], ["N", 0.1375, 0.112, 0.7326], ["O", 0.3292, 0.1701, 0.6336], ["O", 0.5208, 0.8295, 0.899], ["N", 0.1364, 0.695, 0.6866], ["Si", 0.8151, 0.5219, 0.6495], ["Pr", 0.8909, 0.271, 0.6767], ["N", 0.6976, 0.3717, 0.9594], ["Si", 0.8626, 0.3756, 0.8848], ["Pr", 0.2001, 0.9654, 0.8777], ["Pr", 0.584, 0.4707, 0.8701], ["O", 0.1919, 0.1201, 0.6788], ["N", 0.2599, 0.6262, 0.6381], ["Pr", 0.5956, 0.202, 0.8262], ["O", 0.1702, 0.2939, 0.6386], ["N", 0.1965, 0.3507, 0.7624], ["Pr", 0.1613, 0.6597, 0.9272], ["O", 0.8123, 0.1316, 0.6351], ["O", 0.1634, 0.9655, 0.8314], ["Si", 0.9226, 0.9552, 0.7833], ["O", 0.9681, 0.8367, 0.7808], ["O", 0.4452, 0.9961, 0.7989], ["N", 0.4399, 0.2558, 0.7113], ["N", 0.8526, 0.9918, 0.7546], ["Si", 0.2122, 0.4536, 0.7936], ["O", 0.5672, 0.657, 0.8411], ["O", 0.0632, 0.115, 0.7908], ["Si", 0.2588, 0.4501, 0.732], ["Pr", 0.5872, 0.8863, 0.8109], ["Si", 0.8368, 0.3464, 0.949], ["Pr", 0.1447, 0.5802, 0.8514], ["Si", 0.7147, 0.5349, 0.949], ["O", 0.1418, 0.4871, 0.7171], ["Pr", 0.9465, 0.1653, 0.8343], ["O", 0.1223, 0.173, 0.8613], ["O", 0.3598, 0.9759, 0.7024], ["O", 0.6388, 0.6822, 0.6827], ["Si", 0.424, 0.6744, 0.7648], ["Si", 0.1352, 0.6578, 0.6497], ["O", 0.7955, 0.2875, 0.9154], ["Pr", 0.4752, 0.2248, 0.924], ["O", 0.681, 0.2669, 0.7561], ["O", 0.0479, 0.3723, 0.8056], ["N", 0.9694, 0.5485, 0.8901], ["O", 0.5611, 0.5135, 0.9608], ["Pr", 0.4739, 0.6307, 0.9265], ["N", 0.8087, 0.6692, 0.6367], ["O", 0.1436, 0.2563, 0.9581], ["Pr", 0.6436, 0.0118, 0.9327], ["O", 0.0441, 0.0126, 0.6348], ["O", 0.223, 0.7525, 0.7346], ["Si", 0.1832, 0.1563, 0.6454]]}, "definitions": "The barrier for holes is the channel's valence edge less the insulator's, and that for electrons is the insulator's conduction edge less the channel's. By our own rule, the glass's valence edge passes over one filled level for every 20 anions, which in oxides usually puts it 0.2 to 0.7 eV under the highest, and with nitrogen can put it further. Its conduction edge passes over up to as many empty levels that are spread over fewer than ten atoms.", "run_times": ["r²SCAN and HSE06 on the channel's crystal in our DFT code (4 atoms): 11 s on 16 vCPUs (Intel Xeon).", "melt, quench and vibrations of the glass with PET-MAD, 6 runs (106 atoms): 2,339 to 2,824 s each on 4 vCPUs (AMD EPYC).", "r²SCAN relaxation of the glass in our DFT code, 6 runs (106 atoms): 173 to 941 s each on 16 vCPUs (AMD EPYC, Intel Xeon).", "levels of the glass in our DFT code, once with HSE06 and twice with dielectric-dependent PBE0, 6 runs (106 atoms): 170 to 222 s each on 16 vCPUs (AMD EPYC).", "melt and quench of the insulator on the channel with PET-MAD, 10 runs (287 atoms): 874 to 1,986 s each on 16 vCPUs (AMD EPYC, Intel Xeon).", "r²SCAN relaxation of the stack in our DFT code, 10 runs (377 atoms): 441 to 868 s each on 16 vCPUs (AMD EPYC)."]}